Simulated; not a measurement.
{"formula": "Al2Te3", "space_group": "Cc", "property": "relaxed structure and formation energy", "method": {"name": "r²SCAN+rVV10", "program": "our DFT code", "known_error": "On compounds with a large volume per atom in our tests, it missed measured formation enthalpies by 0.06 eV per atom and volumes by 1.7% on average. Its competing phases and elements may have used any of our builds. Put on one zero, their energies agreed within 0.13 meV per atom in nine of ten, but about one magnetic run in fifty ended in another state."}, "notes": ["A learned potential took the relaxation's first steps, and DFT finished it. No distortion of lower symmetry was looked for, except any that an order of spins or orbitals brings, so the crystal may be unstable against one.", "The values with spin–orbit coupling rest on a further run, with no atom moved. All the others leave it out. In our tests on six compounds, our DFT code and VASP differed by 0.01 eV per atom on average in the coupling's effect on the formation energy.", "The hull is built from a list of measured and predicted phases of these elements, in the same method. Most of those were relaxed by a learned potential and then loosely by DFT, which in a few left the potential's cell as it was.", "A label such as Al1 counts that element's sites, in the structure's order.", "The formation energy is relative to fcc Al and trigonal Te.", "The relaxed crystal is itself among the listed phases, one from the Materials Project.", "The gap in r²SCAN+rVV10 is typically 20 to 30% too narrow, by our tests.", "With spin–orbit coupling a gap in r²SCAN+rVV10 is usually too narrow, so it needn't be nearer the real one than the gap without."], "values": {"formation_energy_eV_per_atom": -0.521, "energy_above_hull_meV_per_atom": 5, "cohesive_energy_eV_per_atom": 3.52, "band_gap_eV": 1.71, "gap_is_direct": false, "least_direct_gap_eV": 1.89, "density_g_per_cm3": 4.55, "volume_Å3_per_atom": 31.88, "magnetic_order": "none", "formation_energy_with_spin_orbit_eV_per_atom": -0.51, "band_gap_with_spin_orbit_eV": 1.59, "least_direct_gap_with_spin_orbit_eV": 1.78, "dimensions_of_bonding": 3, "is_polar": true, "nearest_neighbours_Å": {"Al–Te": 2.54}, "neighbours": {"Al1": "4 Te (1 at 2.55, 1 at 2.65 and 2 at 2.68 Å) [AlTe₄ tetrahedron, angles 100 to 118°]", "Al2": "4 Te (1 at 2.54, 2 at 2.66 and 1 at 2.67 Å) [AlTe₄ tetrahedron, angles 103 to 115°]", "Te1": "3 Al (1 at 2.66, 1 at 2.67 and 1 at 2.68 Å)", "Te2": "2 Al at 2.54 and 2.55 Å (104° apart)", "Te3": "3 Al (1 at 2.65, 1 at 2.66 and 1 at 2.68 Å)"}, "lowest_mixture_of_other_formulas": [{"formula": "Al7Te10", "space_group": "R32", "share_of_atoms": 0.907, "formation_energy_eV_per_atom": -0.52, "structure_is_from": "the Materials Project"}, {"formula": "Al2Te5", "space_group": "C2/m", "share_of_atoms": 0.093, "formation_energy_eV_per_atom": -0.384, "structure_is_from": "the Materials Project"}], "energy_above_that_mixture_meV_per_atom": -14}, "measured": ["Measured on Al2Te3 (hexagonal, P63mc): band gap 2.3 eV.", "Measured on Al2Te3 (phase not stated): band gap 2.5 eV.", "Measured on Al2Te3 (phase not stated): band gap 2.4 eV.", "Measured on Al2Te3 (phase not stated): cohesive energy 3.36 eV per atom (heats of formation).", "Measured on Al2Te3 (defect wurtzite): density 4.5 g/cm³.", "Measured on Al2Te3 (hexagonal): density 4.5 g/cm³ (298 K).", "Measured on Al2Te3 (phase not stated): formation enthalpy -78 kcal/mol (298 K, combustion microbomb calorimetry).", "Measured on Al2Te3 (phase not stated): formation enthalpy -78 kcal/mol, or -0.676 eV/atom (298 K, combustion microbomb calorimetry).", "Measured on Al2Te3 (wurtzite, P63mc): optical gap 2.2 eV (300 K)."], "structure": {"cell": {"a": 12.688, "b": 7.289, "c": 8.001, "beta": 120.5}, "sites": [["Al", "4a", 0, 0.0657, 0], ["Al", "4a", 0.1607, 0.4051, 0.4919], ["Te", "4a", 0.0237, 0.4184, 0.1069], ["Te", "4a", 0.2095, 0.0847, 0.6382], ["Te", "4a", 0.3627, 0.3961, 0.1146]], "relaxed_in": "r²SCAN+rVV10", "before_relaxation": {"source": "a calculated one from the Materials Project", "space_group": "Cc", "cell": {"a": 12.839, "b": 7.353, "c": 8.059, "beta": 120.57}, "sites": [["Al", "4a", 0, 0.0654, 0], ["Al", "4a", 0.1613, 0.4039, 0.4908], ["Te", "4a", 0.0276, 0.4165, 0.1068], ["Te", "4a", 0.2066, 0.0858, 0.636], ["Te", "4a", 0.3636, 0.402, 0.116]]}}, "notes_on_the_results": {"notes": ["Through its 4 Te, each Al shares corners with 7 Al (Al–Te–Al 101 to 110°).", "The crystal lies 5 meV per atom above another structure of this formula, one from the Materials Project in space group P2_1/c. That structure has a formation energy of −0.526 eV per atom and 33.2 Å³ per atom, and is listed with 40 atoms in its primitive cell. On its own mesh of k-points, that structure's gap is 2.1 eV in r²SCAN+rVV10. The Materials Project or the COD lists a sample in that space group.", "No moments survive from a start with parallel spins.", "The band gap is indirect, from a point near k = (0, 0.25, 0) to a point near k = (0.6, 0.45, −0.17). The least direct gap lies at a point near k = (0.3, 0.48, −0.06). Here k is in the reciprocal axes of the conventional cell."]}, "run_times": {"relaxation_and_ground_state": ["Our DFT code, r²SCAN+rVV10 single point, 3 runs (10 atoms): from 7 s (3×3×3 k-mesh) to 19 s (120 k-points) on 4 vCPUs, summing to 35 s.", "Our DFT code, r²SCAN+rVV10 relaxation (10 atoms, 30 k-points, 7 steps): 21 s on 4 vCPUs (Intel Xeon 6975P-C).", "Our DFT code, r²SCAN+rVV10 single point with band energies, 4 runs (10 atoms, 30 k-points): from 15 s (bands at 15 k-points) to 27 s (bands at 29 k-points) on 4 vCPUs (Intel Xeon), summing to 77 s.", "Our DFT code, r²SCAN+rVV10 single point with band energies (10 atoms, 30 k-points, bands at 80 k-points): 19 s on 16 vCPUs (Intel Xeon).", "Our DFT code, r²SCAN+rVV10+SOC single point with band energies (10 atoms, 3×3×3 k-mesh, bands at 13 k-points): 25 s on 4 vCPUs (AMD EPYC 9R45).", "Our DFT code, r²SCAN+rVV10+SOC single point with band energies (10 atoms, 3×3×3 k-mesh, with a search for the band edges over many further k-points): 15 s on 16 vCPUs (Intel Xeon).", "Together these used 20 vCPU-minutes."]}}